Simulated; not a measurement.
{"formula": "Cs3IF2", "space_group": "Immm", "property": "Bader charges", "method": {"name": "r²SCAN+rVV10, with Bader's analysis of the density", "program": "our DFT code", "known_error": "In our tests on over 100 crystals, our DFT code's and VASP's mean charges of an element differed by 0.01 e in the median, and by about 0.3 e at most, in perchlorates, where our DFT code's match a calculation with all the electrons."}, "notes": ["A Bader charge is not an oxidation state: in a salt it's usually smaller, and in an alloy it also counts how the atoms share the space.", "Our own script averages the atoms' charges, and gives any maximum of the density on a bond between two like atoms of a non-metal or metalloid to those atoms.", "The values leave out spin–orbit coupling.", "The remaining notes are on the crystal's structure and ground state.", "The gap of a halide in r²SCAN+rVV10 is typically 25 to 35% too narrow, by our tests.", "With spin–orbit coupling a gap in r²SCAN+rVV10 is usually too narrow, so it needn't be nearer the real one than the gap without."], "values": {"mean_charges_e": {"Cs": 0.86, "I": -0.81, "F": -0.89}, "mean_basin_volumes_Å3": {"Cs": 38.3, "I": 62.2, "F": 18.8}}, "structure": {"cell": {"a": 5.105, "b": 5.873, "c": 14.582}, "sites": [["Cs", "2a", 0, 0, 0], ["Cs", "4j", 0.5, 0, 0.284], ["I", "2c", 0.5, 0.5, 0], ["F", "4i", 0, 0, 0.1936]], "relaxed_in": "r²SCAN+rVV10", "starting_structure": "a calculated one from the Alexandria database"}, "ground_state": {"method": "r²SCAN+rVV10", "program": "our DFT code", "energy_above_hull_meV_per_atom": 24, "magnetic_order": "none"}, "run_times": {"this_property": ["Our DFT code, r²SCAN+rVV10 single point with Bader charges (6 atoms, 200 k-points): 23 s on 4 vCPUs (Intel Xeon)."]}}